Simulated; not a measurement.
{"formula": "Cs2KCo(CN)6", "space_group": "P2_1/c", "property": "elastic stiffness", "method": {"name": "r²SCAN, from the stresses under strains of about 1% with the atoms relaxed, at 0 K", "program": "dft", "known_error": "In our tests of r²SCAN on semiconductors and insulators without moments, the bulk modulus was typically 6% from the measured one (167 crystals), and the shear modulus 4%, mostly too high (57)."}, "notes": ["The constants are the independent ones, in Voigt's notation, with x along a and y in the plane of a and b.", "The first three moduli are a polycrystal's, as Hill's means of Reuss's and Voigt's bounds, and they give the sound speeds and the Debye temperature. The hydrostatic bulk modulus is a single crystal's, in the limit of zero pressure. The minimum conductivity is Cahill's estimate of what vibrations alone would carry in the same solid fully disordered, at high temperature, and isn't the crystal's.", "An elastically stable crystal can still have unstable vibrations.", "The remaining notes are on the crystal's structure and ground state.", "The gap in r²SCAN is typically 20 to 30% too narrow, by our tests.", "r²SCAN puts the magnetic metals Cr, Fe and Co too low in energy beside many of their compounds, so this crystal's energy above the hull may be too high."], "structure": {"cell": {"a": 7.655, "b": 8.116, "c": 13.365, "beta": 124.32}, "sites": [["Cs", "4e", 0.2251, 0.0698, 0.7482], ["K", "2a", 0, 0, 0], ["Co", "2d", 0.5, 0, 0.5], ["C", "4e", 0.2693, 0.1263, 0.4686], ["C", "4e", 0.3362, 0.6918, 0.9597], ["C", "4e", 0.4099, 0.0225, 0.3382], ["N", "4e", 0.1236, 0.2035, 0.4469], ["N", "4e", 0.2325, 0.6903, 0.4335], ["N", "4e", 0.355, 0.0398, 0.2381]], "relaxed_in": "r²SCAN", "starting_structure": "a calculated one from the Materials Project"}, "values": {"bulk_modulus_GPa": 17.3, "shear_modulus_GPa": 6.0, "young_modulus_GPa": 16.0, "poisson_ratio": 0.35, "elastically_stable": true, "elastic_constants_GPa": {"C11": 21.5, "C12": 16.8, "C13": 11.7, "C22": 29.5, "C23": 10.9, "C33": 28.1, "C44": 5.9, "C55": 4.3, "C66": 8.4, "C15": 0.0, "C25": -0.2, "C35": 1.6, "C46": -0.8}, "density_g_per_cm3": 2.52, "hydrostatic_bulk_modulus_GPa": 17.1, "bulk_modulus_bounds_GPa": [17.1, 17.5], "shear_modulus_bounds_GPa": [5.6, 6.4], "universal_anisotropy_index": 0.76, "bulk_over_shear_modulus": 2.91, "young_moduli_along_x_y_z_GPa": [10.7, 16.2, 20.9], "linear_compressibilities_along_x_y_z_per_TPa": [26.7, 11.1, 20.6], "longitudinal_sound_speed_km_per_s": 3.17, "transverse_sound_speed_km_per_s": 1.54, "mean_sound_speed_km_per_s": 1.73, "debye_temperature_K": 185, "minimum_lattice_thermal_conductivity_W_per_m_K": 0.45}, "ground_state": {"method": "r²SCAN", "program": "dft", "energy_above_hull_meV_per_atom": 25, "magnetic_order": "none"}, "run_times": {"this_property": ["r²SCAN relaxation in a fixed cell for the elastic constants, 9 runs (32 atoms, 36 k-points): from 18 s (3 steps) to 41 s (4 steps) on 16 vCPUs (AMD EPYC), summing to 4.2 min."]}}